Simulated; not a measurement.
{"formula": "NiCr(PO4)2", "space_group": "P1", "property": "magnetic ground state among collinear orders", "method": {"name": "r²SCAN+U (U = 2.4 eV on Ni and 1 eV on Cr)", "program": "dft", "known_error": "On oxides and halides with a U in our tests, it told rightly whether a magnet has a net moment or is an antiferromagnet in 158 of 184, missed measured ordered moments by 0.3 μB on average, and gave an order to 10 of 11 that really have none. Its competing phases and elements may have used any of our builds. Put on one zero, their energies agreed within 0.13 meV per atom in nine of ten, but about one magnetic run in fifty ended in another state."}, "notes": ["The moments are spins alone, and a site's is that within a sphere whose radius is about 0.4 of its atom's shortest bond.", "A label such as Ni2 counts that element's sites, in the structure's order.", "In our tests on oxides, the gap in r²SCAN with a U missed measured ones by 0.5 eV on average, and was about as often too wide as too narrow."], "caution": "Some of these results are doubtful; see the notes after them.", "values": {"magnetic_order": "ferrimagnetic", "kind_of_order_is_decided_in_this_method": true, "net_moment_μB_per_formula_unit": 2.67, "magnetisation_T": 0.22, "site_moments_μB": {"Ni2": -1.75, "Ni1": 1.66, "Ni3": 1.6, "Cr3": 2.46, "Cr2": 1.93, "Cr1": 2.48, "O5": -0.25, "O1": -0.27, "O6": -0.04, "O14": -0.04, "O17": -0.08, "O9": -0.06, "O11": -0.22, "O16": -0.27, "O4": -0.07, "O23": -0.1, "O8": -0.1, "O7": -0.04, "O12": -0.05}, "list_of_orders": [{"order": "the ground state's order (spins opposed in all of the Cr1–Ni2 pairs at 2.80 Å, none of the Cr3–Ni3 pairs at 2.81 Å, none of the Cr3–Ni1 pairs at 2.84 Å, none of the Cr1–Cr2 pairs at 2.84 Å, none of the Cr2–Ni3 pairs at 4.28 Å and all of the Ni1–Ni2 pairs at 4.32 Å)", "energy_meV_per_magnetic_atom": -3.1}, {"order": "parallel spins", "energy_meV_per_magnetic_atom": 0}, {"order": "spins opposed in none of the Cr1–Ni2 pairs at 2.80 Å, none of the Cr3–Ni3 pairs at 2.81 Å, none of the Cr3–Ni1 pairs at 2.84 Å, all of the Cr1–Cr2 pairs at 2.84 Å, none of the Cr2–Ni3 pairs at 4.28 Å and all of the Ni1–Ni2 pairs at 4.32 Å", "energy_meV_per_magnetic_atom": 3.1}, {"order": "Cr opposed to Ni (spins opposed in all of the Cr1–Ni2 pairs at 2.80 Å, all of the Cr3–Ni3 pairs at 2.81 Å, all of the Cr3–Ni1 pairs at 2.84 Å, none of the Cr1–Cr2 pairs at 2.84 Å, all of the Cr2–Ni3 pairs at 4.28 Å and none of the Ni1–Ni2 pairs at 4.32 Å)", "energy_meV_per_magnetic_atom": 15.0}]}, "structure": {"cell": {"a": 8.225, "b": 8.237, "c": 8.291, "alpha": 61.83, "beta": 61.97, "gamma": 62.22}, "sites": [["Ni", "1a", 0, 0, 0], ["Ni", "1a", 0.2157, 0.2244, 0.2118], ["Ni", "1a", 0.7209, 0.7197, 0.7082], ["Cr", "1a", 0.3624, 0.358, 0.3541], ["Cr", "1a", 0.5088, 0.4941, 0.5003], ["Cr", "1a", 0.8606, 0.8569, 0.8542], ["P", "1a", 0.1126, 0.8074, 0.4077], ["P", "1a", 0.313, 0.6145, 0.8952], ["P", "1a", 0.4151, 0.1074, 0.8101], ["P", "1a", 0.6159, 0.9079, 0.3039], ["P", "1a", 0.8164, 0.4101, 0.1074], ["P", "1a", 0.9071, 0.3115, 0.6062], ["O", "1a", 0.0245, 0.8332, 0.2656], ["O", "1a", 0.1023, 0.749, 0.9213], ["O", "1a", 0.108, 0.3125, 0.4476], ["O", "1a", 0.1892, 0.9664, 0.343], ["O", "1a", 0.2677, 0.0107, 0.866], ["O", "1a", 0.2763, 0.604, 0.4151], ["O", "1a", 0.3268, 0.4609, 0.0927], ["O", "1a", 0.3618, 0.1891, 0.9604], ["O", "1a", 0.3699, 0.5275, 0.7414], ["O", "1a", 0.414, 0.2661, 0.6054], ["O", "1a", 0.4502, 0.7305, 0.8168], ["O", "1a", 0.456, 0.1052, 0.3091], ["O", "1a", 0.5408, 0.7417, 0.3748], ["O", "1a", 0.6074, 0.4209, 0.2707], ["O", "1a", 0.6243, 0.9672, 0.7782], ["O", "1a", 0.7227, 0.8665, 0.4371], ["O", "1a", 0.7481, 0.3434, 0.5321], ["O", "1a", 0.7526, 0.928, 0.0948], ["O", "1a", 0.7825, 0.6187, 0.9575], ["O", "1a", 0.8423, 0.4613, 0.6934], ["O", "1a", 0.8589, 0.2506, 0.0417], ["O", "1a", 0.9313, 0.101, 0.7495], ["O", "1a", 0.9612, 0.3893, 0.1831], ["O", "1a", 0.9707, 0.782, 0.6159]], "relaxed_in": "r²SCAN+U (U = 2.4 eV on Ni and 1 eV on Cr)", "starting_structure": "a calculated one from the Materials Project"}, "ground_state": {"method": "r²SCAN+U", "program": "dft", "energy_above_hull_meV_per_atom": 120}, "notes_on_the_results": {"notes": ["By their coarse meshes of k-points, the list's energies can be several meV off.", "The crystal's relaxation began in space group R3 with 36 atoms in the primitive cell, and didn't keep that symmetry.", "Spins are opposed in all of the Cr1–Ni2 pairs at 2.80 Å and in none of the Cr3–Ni3 pairs at 2.81 Å.", "This is the lowest state found from 85 collinear starts. The list's distances and energies, per Ni or Cr atom, are from rougher runs with fewer k-points, on one structure close to the final one. With the two compared states relaxed and with the full k-points, this state lies 1.0 meV per Ni or Cr atom below parallel spins. The list leaves out further states, from +4.1 up.", "Parallel spins gain 12.2 meV per Ni or Cr atom by a distortion that changes the crystal's symmetry, to which an opposed order led, and the comparison allows for that.", "The electrons with a U may settle in several states, and this is the lowest that a search found in this cell."]}}